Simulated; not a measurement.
{"formula": "Ba2PtZrO6", "space_group": "Fm-3m", "property": "point defect", "of": {"defect": "Al on Zr's site"}, "method": {"name": "HSE06 supercell at one k-point, with the atoms held where r²SCAN left them after a search in PBEsol, and corrected for its size", "program": "VASP 6.6.1, with our DFT code for the band gap and the permittivities, and pydefect 0.10.1 for the correction", "known_error": "Only two deep acceptors' levels were checked, which were 0.06 and 0.13 eV deeper than measured; it binds localised holes less deeply than our study in r²SCAN, by up to 2 eV in the widest gaps."}, "notes": ["Charges from +1 to −1 were calculated, in a supercell of 60 atoms whose images lie 10.1 Å apart. There, at one mean-value k-point, away from Γ, VASP relaxed eight defect structures with PBEsol, and then, with r²SCAN, the best at each charge that the defect held. A relaxation stops, often at its first step in the second functional, once it is predicted to gain under 4 meV more in the first or 8 meV in the second, and that gain is counted. One that runs out of steps may have up to 50 meV left. The size correction (after Kumagai and Oba) uses a static permittivity of 19.7.", "Only the nearest neighbours are listed, so longer bonds may be left out.", "In such a compound of Pt, HSE06's gap may be too wide as well as too narrow, and the levels' depths err with it.", "The remaining notes are on the crystal's structure and ground state.", "In our tests on compounds of Rh, Ir, Pd, Pt or Au with oxygen or a halogen, the gap in r²SCAN was typically 30 to 50% narrower than HSE06's, which may itself be too wide.", "With spin–orbit coupling a gap in r²SCAN is usually too narrow, so it needn't be nearer the real one than the gap without."], "caution": "Some of these results are doubtful; see the notes after them.", "values": {"host_band_gap_eV": 3.31, "stable_charges": [0, -1], "further_charges_may_be_stable": true, "transition_levels": [{"charges": "0/-1", "above_valence_band_eV": null, "below_conduction_band_eV": null}]}, "structure": {"cell": {"a": 8.211}, "sites": [["Ba", "8c", 0.25, 0.25, 0.25], ["Pt", "4a", 0, 0, 0], ["Zr", "4b", 0.5, 0.5, 0.5], ["O", "24e", 0.2464, 0, 0]], "relaxed_in": "r²SCAN", "starting_structure": "a calculated one from the Alexandria database"}, "ground_state": {"method": "r²SCAN", "program": "our DFT code", "energy_above_hull_meV_per_atom": 0, "magnetic_order": "none"}, "notes_on_the_results": {"notes": ["VASP then ran HSE06 on three of the defect's structures and on the perfect cell, with the atoms held. Those are the states that were stable in r²SCAN or might become so, and the hybrid hasn't tested any other charge. The valence-band top is the perfect cell's highest level, moved by r²SCAN's step from its k-point to the true top, and the gap of 3.3 eV is HSE06's by our DFT code. These values leave out spin–orbit coupling, which narrows the ground state's gap by 0.12 eV.", "A carrier is widely spread in the hybrid. In so small a cell its exchange with itself and the size correction then make its level too deep, so that isn't settled. In our tests such acceptors came out 0.15 to 0.35 eV deeper than measured.", "As the Fermi level rises through the gap, the defect's charge goes from 0 to −1. (0/−1) isn't settled, and came out 0.39 eV above the valence-band top and 2.92 eV below the conduction-band bottom. No positive state was found to be stable in the gap (but no starting structure put a second hole into the first one's distortion).", "Counting from the valence-band top, the study from r²SCAN's energies, in the same gap, has (0/−1) at 0.55 eV. That study's energy at a charge of 0 isn't plain r²SCAN's, whose self-interaction tends to spread a carrier. The trapped hole's energy is taken from its orbital, as calculated in the same structure without that carrier.", "At a charge of −1, it has 6 O at 2.00 Å, where Zr had 6 O at 2.08 Å. At a charge of 0, with one unpaired electron and 60% of the atoms' spin on one Pt and one O, it has 6 O at 1.91 to 2.18 Å, where Zr had 6 O at 2.08 Å.", "At a charge of 0 a carrier has a wide orbital, which in so small a cell gains up to 0.16 eV too much by exchange with itself, so it may be bound that much less. With self-interaction taken out, the study in r²SCAN traps a hole 0.55 eV from the valence-band top, at a charge of 0. Methods can differ by half an eV or more on such a carrier, even on one structure."]}, "run_times": {"this_property": ["Our DFT code, HSE06 single point (10 atoms, 4×4×4 k-mesh): 10 s on 16 vCPUs (AMD EPYC).", "Our DFT code, r²SCAN single point with band energies (10 atoms, 5×5×5 k-mesh, bands at 4 k-points): 10 s on 4 vCPUs (Intel Xeon).", "Our DFT code, r²SCAN DFPT Γ-point phonons, permittivity and Born charges with their ground state (10 atoms, 5×5×5 k-mesh, further k-points of its own for the field's response): 25 s on 16 vCPUs (AMD EPYC).", "pydefect, finite-size charge corrections, 14 runs: 1 to 3 s each on 4 vCPUs (AMD EPYC), summing to 34 s.", "Its runs, timed or not, include those on the perfect crystal, and the semilocal search for the defect's structures."]}}